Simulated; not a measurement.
{"formula": "ZnP2", "space_group": "Pna2_1", "property": "second-order optical susceptibility", "method": {"name": "r²SCAN perturbation theory to third order, for the electrons at low frequency with the ions held", "program": "The DFT code, with our own scripts for the figures over directions", "known_error": "In our tests on 17 crystals with gaps over 1.5 eV in r²SCAN, a main entry was typically 15% from the one measured with infrared light and at worst 3 times it, in NaNO₂, and small entries were far rougher."}, "notes": ["The response has local fields but no excitons, and keeps r²SCAN's own gap, which is about 1.8 eV on its k-mesh, though a mesh can miss the band edges.", "d is half of χ⁽²⁾, in Voigt's notation with x, y and z along a, b and c. Symmetry, and Kleinman's at low frequency, gives the entries that aren't listed, and all change sign in the inverted crystal.", "A powder's d is Kurtz and Perry's root mean square over orientations, which ignores phase matching. The largest d is a size, without its sign.", "The remaining notes are on the crystal's structure and ground state.", "The gap in r²SCAN is typically 20 to 30% too narrow, by our tests."], "structure": {"cell": {"a": 9.228, "b": 5.108, "c": 5.005}, "sites": [["Zn", "4a", 0.1481, 0.0969, 0], ["P", "4a", 0.0034, 0.7414, 0.156], ["P", "4a", 0.132, 0.4306, 0.3354]], "relaxed_in": "r²SCAN", "starting_structure": "a calculated one from the Alexandria database"}, "values": {"powder_d_pm_per_V": 28.2, "largest_d_with_pump_and_harmonic_polarised_alike_pm_per_V": 47.7, "light_polarised_for_that_d": "at θ = 48° from z and φ = 90° from x", "d_pm_per_V": {"d32": -35.4, "d33": -28.2, "d31": 19.0}, "refractive_indices_for_light_polarised": {"along a": 2.911, "along b": 3.008, "along c": 3.048}, "miller_ratio_pm_per_V": 0.056}, "measured": ["Measured on ZnP2 (P41212): refractive index 3.28 (single crystal, at 632.8 nm, in the basal plane, 293 K).", "Measured on ZnP2 (P41212): refractive index 3.115 (single crystal, at 632.8 nm, along c, 293 K)."], "ground_state": {"method": "r²SCAN", "program": "dft", "energy_above_hull_meV_per_atom": 0, "magnetic_order": "none"}, "notes_on_the_results": {"notes": ["Miller's ratio is the powder's d over the cube of the mean linear susceptibility. The run bounds its own numerical error at 0.34 pm/V in an entry of d."]}, "run_times": {"this_property": ["r²SCAN DFPT Raman tensors and χ⁽²⁾ with their ground state (12 atoms, 75 k-points, 144-point k-mesh for the density and further k-points of its own for the field's response): 75 s on 16 vCPUs (AMD EPYC)."]}}